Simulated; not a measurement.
{"formula": "CrSnO4", "space_group": "C2/m", "property": "Bader charges", "method": {"name": "r²SCAN+U (U = 1 eV on Cr), with Bader's analysis of the density", "program": "our DFT code", "known_error": "In our tests on over 100 crystals, our DFT code's and VASP's mean charges of an element differed by 0.01 e in the median, and by about 0.3 e at most, in perchlorates, where our DFT code's match a calculation with all the electrons."}, "notes": ["Sites are numbered by element in the order of the structure's list, and are given only where an element's atoms differ by 0.05 e or more.", "A Bader charge is not an oxidation state: in a salt it's usually smaller, and in an alloy it also counts how the atoms share the space.", "Our own script averages the atoms' charges, and gives any maximum of the density on a bond between two like atoms of a non-metal or metalloid to those atoms.", "The values leave out spin–orbit coupling.", "The remaining notes are on the crystal's structure and ground state.", "r²SCAN+U can choose the wrong magnetic order, or give one to a crystal that really has none.", "With a U, an order of the d orbitals can distort a crystal far more than it really does."], "values": {"mean_charges_e": {"Cr": 2.12, "Sn": 2.62, "O": -1.18}, "charges_of_unlike_sites_e": {"O1": -1.23, "O2": -1.13}, "mean_basin_volumes_Å3": {"Cr": 7.1, "Sn": 9.6, "O": 12.1}}, "structure": {"cell": {"a": 6.552, "b": 6.492, "c": 3.063, "beta": 91.56}, "sites": [["Cr", "2a", 0, 0, 0], ["Sn", "2d", 0, 0.5, 0.5], ["O", "4g", 0, 0.2942, 0], ["O", "4i", 0.1825, 0, 0.4882]], "relaxed_in": "r²SCAN+U (U = 1 eV on Cr)", "starting_structure": "a calculated one, made by putting other elements into a structure from the Materials Project or the Crystallography Open Database and relaxing it with the learned potential PET-OMat"}, "ground_state": {"method": "r²SCAN+U", "program": "our DFT code", "energy_above_hull_meV_per_atom": 80, "magnetic_order": "ferromagnetic"}, "notes_on_the_results": {"notes": ["The remaining notes are on the crystal's structure and ground state.", "The crystal's relaxation began in space group Cmmm with 6 atoms in the primitive cell, and didn't keep that symmetry.", "Another structure of this formula, one from Alexandria in space group P2_1/c, lies 11 meV per atom below the crystal.", "In our tests on oxides of tetravalent or pentavalent Cr, so narrow a gap in r²SCAN with a U was typically a quarter of HSE06's. So it may be several times too narrow, though the only one that we could set against measurement was too wide."]}, "run_times": {"this_property": ["Our DFT code, r²SCAN+U single point with Bader charges (6 atoms, 576 k-points, spin-polarised): 33 s on 4 vCPUs (AMD EPYC)."]}}